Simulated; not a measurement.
{"formula": "YVO2(SeO3)2", "space_group": "Aem2", "property": "band gap", "method": {"name": "HSE06, without phonons or spin–orbit coupling, but for the values that name the coupling", "program": "dft", "known_error": "In our tests on 25 oxides of early transition metals to which it gave 2 to 4 eV, HSE06 missed the measured gap, mostly an edge of absorption, by 0.4 eV on average, and was usually too wide."}, "notes": ["Coordinates of k are in the reciprocal axes of the conventional cell."], "structure": {"cell": {"a": 10.58, "b": 7.255, "c": 8.055}, "sites": [["Y", "4a", 0, 0, 0], ["V", "4b", 0.5, 0, 0.0095], ["Se", "4c", 0.2021, 0.25, 0.311], ["Se", "4c", 0.2738, 0.25, 0.8523], ["O", "4b", 0.5, 0, 0.2079], ["O", "4c", 0.1229, 0.25, 0.9269], ["O", "4c", 0.1375, 0.25, 0.5093], ["O", "4c", 0.4664, 0.25, 0.4711], ["O", "8d", 0.1122, 0.0697, 0.2433], ["O", "8d", 0.3242, 0.0626, 0.9665]], "relaxed_in": "r²SCAN", "starting_structure": "a measured one from the Crystallography Open Database"}, "values": {"band_gap_eV": 2.57, "gap_type": "indirect, but nearly direct", "valence_top_at": "Γ", "conduction_bottom_at": "zone-boundary point k = (0, 0, 1)", "least_direct_gap_eV": 2.59, "least_direct_gap_at": "Γ", "band_gap_with_spin_orbit_eV": 2.57}, "measured": ["Measured: band gap 2.7 eV (powder, UV-vis diffuse reflectance)."], "ground_state": {"method": "r²SCAN", "program": "dft", "energy_above_hull_meV_per_atom": 14, "band_gap_eV": 1.47, "magnetic_order": "none"}, "notes_on_the_results": {"notes": ["Spin–orbit coupling doesn't change the gap in r²SCAN on this structure, and so is taken not to change HSE06's."]}, "run_times": {"this_property": ["HSE06 single point with band energies (24 atoms, 75 k-points, bands at 1 k-point): 75 s on 16 vCPUs (AMD EPYC).", "r²SCAN+SOC single point with band energies (24 atoms, 48 k-points, with a search for the band edges over many further k-points): 53 s on 16 vCPUs (AMD EPYC).", "Together these used 34 vCPU-minutes.", "Of these, the runs added for a study of the band edges with spin–orbit coupling (methods run: r²SCAN+SOC) used 14 vCPU-minutes.", "A calculation may also rest on runs that weren't added for it."]}}